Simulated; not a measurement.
{"formula": "CeP", "space_group": "Fm-3m", "property": "plasma frequency and Fermi velocity", "method": {"name": "r²SCAN+rVV10", "program": "The DFT code and BoltzTraP2 26.3.1", "known_error": "In our tests on 28 metals, its plasma frequencies missed the measured ones by 13% in the median and were mostly too high, most of all in the magnets Fe and FeSn, at 1.7 and 2.6 times the measured."}, "notes": ["BoltzTraP2 interpolated the bands from 145 irreducible k-points. The sums over the Fermi surface are at 300 K, without spin–orbit coupling. The plasma frequency is Drude's, unscreened. All electrons are taken to have one mean free path λ, which isn't calculated. Correlations that make electrons heavier are left out.", "These are the figures of the magnetic order that is given, and can change much with that order.", "Where Ce's 4f states lie at the Fermi level, their correlation can make the real velocity and plasma frequency far lower.", "The remaining notes are on the crystal's structure and ground state.", "r²SCAN leaves the 4f electron of trivalent Ce at the Fermi level, which can make an insulator a metal. A partly filled 4f shell has several states in r²SCAN, and a calculation can end in one that is up to 0.1 eV per atom above the lowest.", "r²SCAN+rVV10 can give a metal moments that are too large, or that the real one lacks, and can choose the wrong order."], "caution": "The crystal's structure or ground state is in some doubt; see the notes after the results.", "values": {"plasma_frequency_eV": 1.97, "rms_fermi_velocity_1e5_m_per_s": 1.61, "resistivity_times_mean_free_path_1e-16_ohm_m2": 39.3, "spin_polarisation_of_current_percent": -59}, "structure": {"cell": {"a": 5.895}, "sites": [["Ce", "4a", 0, 0, 0], ["P", "4b", 0.5, 0.5, 0.5]], "relaxed_in": "r²SCAN+rVV10", "starting_structure": "a measured one from the Crystallography Open Database"}, "ground_state": {"method": "r²SCAN+rVV10", "program": "dft", "energy_above_hull_meV_per_atom": 0, "magnetic_order": "ferromagnetic", "kind_of_order_is_decided_in_this_method": false}, "notes_on_the_results": {"notes": ["The mean plasma frequency is 0.89 eV for the majority spin and 1.76 eV for the minority spin, which add in squares. In these sums the two spins have 1.38 and 0.09 states per eV and atom, with root-mean-square velocities of 0.75 and 5.92 × 10⁵ m/s. With one relaxation time, the current's spin polarisation is 59%, in favour of the minority spin.", "The remaining notes are on the crystal's structure and ground state.", "The magnetic order is undecided, since the lowest states are too close to rank with confidence."]}, "run_times": {"this_property": ["r²SCAN+rVV10 single point with band energies, 3 runs (2 atoms, 16×16×16 k-mesh, spin-polarised): from 15 s (bands at 145 k-points) to 24 s (bands at 56 k-points) on 4 vCPUs (AMD EPYC), summing to 54 s.", "BoltzTraP2, band interpolation and Boltzmann transport, 2 runs (2 atoms, 3 bands): 7 s (56 irreducible k-points) and 8 s (145 irreducible k-points) on 4 vCPUs (Intel Xeon).", "Together these used 4.6 vCPU-minutes."]}}